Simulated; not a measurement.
{"formula": "RbCuCdS2", "space_group": "Cmme", "property": "spin–orbit splittings at the band edges", "method": {"name": "r²SCAN with spin–orbit coupling", "program": "dft", "known_error": "In our tests on 11 semiconductors with no atom heavier than tellurium, r²SCAN's split-off energies were typically 5% under the measured ones (in Carrier and Wei, arXiv:cond-mat/0403409), while its gaps are usually too narrow, and its spin splittings have had only one test against measurement (Sakano et al., arXiv:1205.3005)."}, "notes": ["The bands, and so the gap, were made self-consistent with spin–orbit coupling, with no atom moved.", "The crystal has an inversion, which with time reversal keeps every level twofold, so no band's spins are split.", "Coordinates of k are in the reciprocal axes of the conventional cell.", "The remaining notes are on the crystal's structure and ground state.", "r²SCAN+rVV10 puts Cu's and Ag's filled d levels too high, so such a compound's gap is typically 0.6 to 1.1 eV too narrow, and can close."], "caution": "The crystal's structure or ground state is in some doubt; see the notes after the results.", "values": {"r²SCAN_gap_without_the_coupling_eV": 2.33, "r²SCAN_gap_with_the_coupling_eV": 2.33, "valence_top_at": "zone-boundary point k = (0, 0, 0.5)", "conduction_bottom_at": "Γ", "valence_spin_splitting_meV": 0, "valence_spin_splitting_coefficient_α_eV_Å": 0, "conduction_spin_splitting_meV": 0, "conduction_spin_splitting_coefficient_α_eV_Å": 0}, "structure": {"cell": {"a": 6.392, "b": 13.908, "c": 5.556}, "sites": [["Rb", "4g", 0, 0.25, 0.2414], ["Cu", "4c", 0, 0, 0], ["Cd", "4b", 0.25, 0, 0.5], ["S", "8m", 0, 0.112, 0.7364]], "relaxed_in": "r²SCAN+rVV10", "starting_structure": "a calculated one from the Alexandria database"}, "ground_state": {"method": "r²SCAN+rVV10", "program": "dft", "energy_above_hull_meV_per_atom": 15, "magnetic_order": "none"}, "notes_on_the_results": {"notes": ["Without the coupling, neither edge is a threefold level that lies clear of the other bands, so no split-off energy is given.", "The remaining notes are on the crystal's structure and ground state.", "The crystal's relaxation moved far from the starting structure.", "The crystal's relaxation began in space group P2/c with 10 atoms in the primitive cell, and ended within 0.03 Å of the higher symmetry of space group Cmme."]}, "run_times": {"this_property": ["r²SCAN single point, 2 runs (10 atoms): 10 s (36 k-points) and 28 s (160 k-points) on 4 vCPUs (Intel Xeon).", "r²SCAN single point with band energies (10 atoms, 36 k-points, bands at 106 k-points): 5 s on 16 vCPUs (AMD EPYC).", "r²SCAN single point with band energies (10 atoms, 36 k-points, bands at 10 k-points): 13 s on 4 vCPUs (Intel Xeon).", "r²SCAN+SOC single point with band energies (10 atoms, 36 k-points, with a search for the band edges over many further k-points): 17 s on 16 vCPUs (Intel Xeon).", "Together these used 9.3 vCPU-minutes."]}}